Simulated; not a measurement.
{"material": "amorphous Hf₇₆La₁₄Al₁₀ oxide", "nominal_atomic_percent": {"Al": 3.47, "Hf": 26.39, "La": 4.86, "O": 65.28}, "how_its_cells_were_made": "The learned potential PET-MAD-S 1.6 cooled 6 melts of about 98 atoms (starting temperature 4300 to 4500 K) at 94 to 99 K/ps, with its pressure corrected to DFT's, to 45% of their starting temperature, and then to 300 K in a few ps. VASP, in r²SCAN+rVV10 without spin, then relaxed each glass's atoms and volume at 0 K. Springs kept the hot anions from pairing. So fast a quench leaves more disorder than a real glass has, and the composition may really crystallise or unmix.", "cell": "Number 6 of 6. One cell's values scatter about the glass's.", "atoms_in_the_cell": {"Al": 3, "Hf": 26, "La": 5, "O": 64}, "structure": {"method": "A learned potential's quench, last relaxed in r²SCAN+rVV10 by our DFT code.", "cubic_cell_side_angstrom": 10.77, "positions_angstrom": {"Al": [[4.0, 0.98, 8.39], [3.3, 2.79, 1.77], [7.0, 6.98, 2.5]], "Hf": [[3.25, 3.86, 9.35], [1.09, 1.23, 0.57], [8.79, 3.06, 1.78], [5.94, 5.2, 0.29], [3.03, 5.66, 3.02], [2.94, 8.23, 8.09], [1.46, 0.9, 4.51], [0.43, 5.59, 8.51], [6.37, 2.11, 10.44], [9.11, 0.43, 9.79], [10.3, 9.38, 7.15], [7.02, 10.07, 7.28], [0.05, 4.26, 4.15], [5.12, 7.48, 5.03], [10.62, 2.02, 7.33], [6.5, 0.44, 2.28], [5.64, 3.65, 3.4], [3.01, 6.54, 0.08], [5.02, 0.63, 5.38], [0.28, 4.96, 0.95], [8.74, 6.86, 5.74], [5.62, 6.2, 7.89], [9.44, 8.97, 3.18], [8.75, 1.21, 4.47], [1.42, 8.06, 4.72], [5.25, 9.59, 9.93]], "La": [[8.28, 7.55, 9.76], [7.06, 3.01, 7.11], [3.27, 3.81, 5.95], [0.46, 8.63, 0.41], [3.58, 9.33, 2.32]], "O": [[7.29, 10.13, 9.42], [5.96, 8.26, 8.51], [4.02, 7.12, 6.87], [3.97, 7.03, 1.75], [10.15, 8.33, 5.21], [9.41, 5.1, 5.25], [4.95, 0.17, 3.47], [2.09, 10.29, 0.6], [4.35, 5.84, 9.51], [3.73, 8.35, 10.25], [7.84, 1.2, 0.82], [6.5, 5.23, 2.49], [7.19, 0.62, 5.7], [0.63, 0.31, 6.45], [5.57, 2.7, 5.16], [3.89, 4.66, 1.07], [4.67, 5.45, 4.4], [1.65, 7.31, 9.31], [3.64, 10.06, 8.31], [5.68, 9.87, 1.07], [8.32, 8.69, 6.87], [7.0, 5.62, 9.21], [2.25, 4.92, 7.78], [2.67, 2.49, 0.1], [9.93, 2.52, 3.41], [6.72, 6.55, 6.13], [5.87, 8.04, 3.34], [1.46, 8.51, 6.8], [9.09, 0.28, 7.61], [1.69, 4.86, 10.22], [7.81, 2.03, 9.08], [1.49, 6.57, 1.45], [9.1, 2.4, 6.06], [3.62, 3.56, 3.36], [9.08, 8.41, 1.31], [3.19, 1.37, 5.51], [10.21, 0.09, 0.72], [4.85, 0.82, 9.94], [8.33, 7.31, 3.71], [5.12, 4.39, 7.29], [10.41, 3.86, 8.07], [9.55, 4.85, 2.34], [7.33, 3.77, 0.54], [7.37, 2.29, 3.23], [5.46, 9.41, 5.94], [3.29, 7.58, 4.1], [1.43, 4.28, 2.52], [10.32, 0.02, 4.09], [0.14, 1.32, 9.28], [5.19, 2.28, 1.73], [5.24, 3.54, 9.78], [6.76, 7.01, 0.72], [7.93, 10.37, 3.31], [10.44, 2.96, 0.67], [2.98, 2.33, 8.1], [0.63, 8.51, 2.9], [2.3, 9.89, 4.37], [2.02, 1.52, 2.5], [10.12, 6.09, 10.27], [1.46, 5.87, 4.53], [9.96, 6.85, 7.49], [10.03, 9.28, 9.18], [0.95, 2.89, 5.43], [5.49, 1.03, 7.44]]}}, "density": {"method": "The volume that VASP's r²SCAN+rVV10 gave after the learned potential's quench.", "known_error": "It was 4% from the measured density (root mean square) in 45 oxide glasses and dense films.", "g_per_cm3": 8.56}, "thermal_conductivity": {"method": "Calculated by the harmonic theory of Allen and Feldman, in r²SCAN+rVV10 without spin, by our plane-wave PAW DFT code. That relaxed the cell's atoms again at its volume, to 0.003 eV/Å, and found its force constants by perturbation theory, at 500 eV and Γ. They were interpolated to 4×4×4 wavevectors, with the long-ranged forces of the Born charges. A mode's diffusivity sums its couplings to the others by the heat flux, and we gave that sum's delta function a Gaussian's standard deviation of 1.1 meV, which is four spacings of the lower half of the modes. The modes have Bose–Einstein statistics, and the structure is frozen at every temperature. Anharmonicity, the long free paths of sound waves, any electrons' heat and a film's interfaces are left out.", "known_error": "It usually reads low, and it failed its check on films. For about 55 bulk oxide glasses at room temperature, it gave a median 0.8 of the measured value, and 0.65 to 1.1 for eight in ten. About a quarter of those were measured as diffusivities, which we multiplied by our own heat capacities. For 19 oxide and nitride films the median was 0.8 too, but that range was 0.5 to 1.6, and it predicted the changes between one laboratory's films no better than assuming none. In–Zn and In–Ga–Zn oxides read 0.45 to 0.75, and no oxide of Hf or Zr could be checked. Other temperatures are nearly unchecked, and the cold values can be much lower still, as Si₃N₄'s was at 100 K.", "at_300_k_w_per_m_k": 0.825, "along_x_y_and_z_at_300_k_w_per_m_k": [0.816, 0.821, 0.839], "by_temperature_w_per_m_k": {"100 K": 0.406, "150 K": 0.562, "200 K": 0.679, "250 K": 0.765, "300 K": 0.825, "400 K": 0.901, "500 K": 0.943, "600 K": 0.968}}, "dielectric_response": {"method": "Perturbation theory in r²SCAN+rVV10 by our DFT code, on a shifted 2×2×2 mesh, with the ions' part from the harmonic modes at Γ. One soft mode can dominate that part in a cell.", "known_error": "These weren't themselves checked against measurements. In 356 oxide cells both constants were a median 2% above those of a method in VASP, whose static constant erred by about 25% against measured oxides. That one was 1.6 to 1.8 times too high for five of nine films with much La or Zr, and only 0.4 to 0.6 of the four highest measured constants, those of Nb₂O₅, SrTa₂O₆, LaLuO₃ and a bismuth borate.", "electronic_dielectric_constant": 4.27, "static_dielectric_constant": 21.0, "mean_born_charges_e": {"Al": 3.11, "Hf": 4.94, "La": 4.25, "O": -2.49}}, "run_times": ["r²SCAN+rVV10 relaxation, perturbation theory with a field and Allen–Feldman sums in our DFT code (98 atoms): 887 s on 16 vCPUs (AMD EPYC)."]}